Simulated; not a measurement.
{"formula": "HgCd3Se4", "space_group": "Pmn2_1", "property": "point defect", "of": {"defect": "In on Cd's site", "site": ["Cd", "4b", 0.25, 0.6665, 0.0006]}, "method": {"name": "HSE06 supercell at one k-point, with the atoms held where r²SCAN+rVV10 left them after a search in PBEsol, and corrected for its size", "program": "VASP 6.6.1, with our DFT code for the band gap and the permittivities, and pydefect 0.10.1 for the correction"}, "notes": ["Charges from +1 to −1 were calculated, in a supercell of 48 atoms whose images lie 10.3 Å apart. There, at one mean-value k-point, away from Γ, VASP relaxed twelve defect structures with PBEsol, and then, with r²SCAN+rVV10, the best at each charge that the defect held. A relaxation stops, often at its first step in the second functional, once it is predicted to gain under 4 meV more in the first or 8 meV in the second, and that gain is counted. One that runs out of steps may have up to 50 meV left. The size correction (after Kumagai and Oba) uses a static permittivity of 11.6 to 12.4 by axis. Of two sites it is on the one that is lowest at a charge of +1, by 0.00 eV in PBEsol. Its other charges were started only there, and on another site its levels may differ.", "Only the nearest neighbours are listed, so longer bonds may be left out.", "A shallow level's depth isn't the hybrid's own, since the model takes its mass and permittivity from the study in r²SCAN.", "The remaining notes are on the crystal's structure and ground state.", "Without spin–orbit coupling, a narrow gap in r²SCAN+rVV10 of a compound of Sb, Te, Hg or Tl can be too wide as well as too narrow.", "With spin–orbit coupling a gap in r²SCAN+rVV10 is usually too narrow, so it needn't be nearer the real one than the gap without."], "caution": "Some of these results are doubtful; see the notes after them.", "structure": {"cell": {"a": 8.643, "b": 7.488, "c": 7.061}, "sites": [["Hg", "2a", 0, 0.1661, 0], ["Cd", "2a", 0, 0.8335, 0.5008], ["Cd", "4b", 0.25, 0.6665, 0.0006], ["Se", "2a", 0, 0.1665, 0.6222], ["Se", "2a", 0, 0.8311, 0.1261], ["Se", "4b", 0.2485, 0.6658, 0.626]], "relaxed_in": "r²SCAN+rVV10", "starting_structure": "a calculated one from the Alexandria database"}, "values": {"host_band_gap_eV": 1.14, "stable_charges": [1, 0], "transition_levels": [{"charges": "+1/0", "above_valence_band_eV": 1.14, "below_conduction_band_eV": 0.0, "kind": "shallow donor"}]}, "ground_state": {"method": "r²SCAN+rVV10", "program": "our DFT code", "energy_above_hull_meV_per_atom": 11, "magnetic_order": "none"}, "notes_on_the_results": {"notes": ["VASP then ran HSE06 on two of the defect's structures and on the perfect cell, with the atoms held. Those are the states that were stable in r²SCAN or might become so, and the hybrid hasn't tested any other charge. The valence-band top is the perfect cell's highest level, moved by r²SCAN's step from its k-point to the true top, and the gap of 1.1 eV is HSE06's by our DFT code. These values leave out spin–orbit coupling, which narrows the ground state's gap by 0.11 eV.", "As the Fermi level rises through the gap, the defect's charge goes from +1 to 0. (+1/0) is shallow: no deeper state of its electron was found, and a hydrogen-like model with a calculated band mass of 0.088 free-electron masses binds it by under 0.01 eV. No negative state was found to be stable in the gap.", "Counting from the valence-band top, the study from r²SCAN+rVV10's energies, in the same gap, has (+1/0) shallow, under 0.01 eV from the conduction-band bottom by a hydrogen-like model.", "At a charge of +1, it has 4 Se at 2.59 Å, where Cd had 4 Se at 2.64 Å.", "Another form of this crystal is 1 meV per atom lower, so this one may be unstable to a distortion that this supercell can't hold.", "The remaining notes are on the crystal's structure and ground state.", "The ground state's band edges weren't searched for again with spin–orbit coupling, so its gap with that may be too wide."], "on_the_method": {"known_error": "Twenty donors' levels were 0.13 eV from measured ones on average, but the eight deeper than 0.1 eV were 0.3 off and the worst 1.2."}}, "run_times": {"this_property": ["Our DFT code, r²SCAN single point, 2 runs (16 atoms): 14 s (24 k-points) and 29 s (96 k-points) on 4 vCPUs (AMD EPYC).", "Our DFT code, r²SCAN single point with band energies (16 atoms, 54 k-points, bands at 90 k-points): 44 s on 16 vCPUs (AMD EPYC).", "Our DFT code, r²SCAN single point with band energies (16 atoms, 54 k-points, bands at 4 k-points): 20 s on 4 vCPUs (AMD EPYC).", "Our DFT code, HSE06 single point (16 atoms, 36 k-points): 2.6 min on 32 vCPUs (AMD EPYC).", "Our DFT code, r²SCAN single point with band energies (16 atoms, 54 k-points, bands at 4 k-points): 40 s on 4 vCPUs (AMD EPYC).", "Our DFT code, r²SCAN DFPT Γ-point phonons, permittivity and Born charges with their ground state (16 atoms, 96 k-points, further k-points of its own for the field's response): 5.3 min on 16 vCPUs (AMD EPYC).", "pydefect, finite-size charge corrections, 14 runs: 2 to 3 s each on 4 vCPUs (AMD EPYC), summing to 33 s.", "Its runs, timed or not, include those on the perfect crystal, and the semilocal search for the defect's structures."]}}